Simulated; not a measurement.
{"formula": "BiIn2Te4", "space_group": "I4/m", "property": "relaxed structure and formation energy", "method": {"name": "r²SCAN+rVV10", "program": "our DFT code", "known_error": "On compounds with a large volume per atom in our tests, it missed measured formation enthalpies by 0.06 eV per atom and volumes by 1.7% on average. Its competing phases and elements may have used any of our builds. Put on one zero, their energies agreed within 0.13 meV per atom in nine of ten, but about one magnetic run in fifty ended in another state."}, "notes": ["A learned potential took the relaxation's first steps, and DFT finished it. No distortion of lower symmetry was looked for, except any that an order of spins or orbitals brings, so the crystal may be unstable against one.", "The values with spin–orbit coupling rest on a further run, with no atom moved and the spins started along c. All the others leave it out. In our tests on six compounds, our DFT code and VASP differed by 0.01 eV per atom on average in the coupling's effect on the formation energy.", "The hull is built from a list of measured and predicted phases of these elements, in the same method. Most of those were relaxed by a learned potential and then loosely by DFT, which in a few left the potential's cell as it was.", "Without spin–orbit coupling, which lowers free atoms of Tl, Pb, Bi and Po, the cohesive energy is too high.", "The formation energy is relative to rhombohedral Bi, fcc In and trigonal Te.", "Its gap is called direct or indirect in the zone of the magnetic cell, which is twice as large as the crystal's primitive cell and folds its bands.", "Its two gaps alone don't show whether spin–orbit coupling has inverted the bands.", "Without spin–orbit coupling, the gap in r²SCAN+rVV10 of a compound of Pb, Bi or Po can be far wider than the real one, as it is in PbTe and Bi₂Te₃.", "With spin–orbit coupling a gap in r²SCAN+rVV10 is usually too narrow, unless the bands are inverted, so it needn't be nearer the real one than the gap without.", "r²SCAN+rVV10 can choose the wrong magnetic order, or give one to a crystal that really has none."], "caution": "Some of these results are doubtful; see the notes after them.", "structure": {"cell": {"a": 8.307, "c": 7.254}, "sites": [["Bi", "2a", 0, 0, 0], ["In", "4d", 0, 0.5, 0.25], ["Te", "8h", 0.1948, 0.327, 0]], "relaxed_in": "r²SCAN+rVV10", "before_relaxation": {"source": "a calculated one from the Alexandria database", "space_group": "I4/m", "cell": {"a": 8.504, "c": 7.363}, "sites": [["Bi", "2a", 0, 0, 0], ["In", "4d", 0, 0.5, 0.25], ["Te", "8h", 0.187, 0.3232, 0]]}}, "values": {"formation_energy_eV_per_atom": -0.296, "energy_above_hull_meV_per_atom": 78, "cohesive_energy_eV_per_atom": 2.85, "band_gap_eV": 0.61, "gap_is_direct": false, "least_direct_gap_eV": 0.91, "density_g_per_cm3": 6.3, "volume_Å3_per_atom": 35.76, "magnetic_order": "antiferromagnetic", "kind_of_order_is_decided_in_this_method": true, "net_moment_μB_per_formula_unit": 0.0, "formation_energy_with_spin_orbit_eV_per_atom": -0.28, "band_gap_with_spin_orbit_eV": 0.34, "dimensions_of_bonding": 3, "is_polar": false, "nearest_neighbours_Å": {"In–Te": 2.82, "Bi–Te": 3.16}, "neighbours": {"Bi": "4 Te at 3.16 Å [BiTe₄ square]", "In": "4 Te at 2.82 Å [InTe₄ tetrahedron, angles 100 to 114°]", "Te": "2 In at 2.82 Å (80° apart) and 1 Bi at 3.16 Å"}, "shortest_distances_of_other_pairs_Å": {"In–In": 3.63}, "lowest_mixture_of_other_formulas": [{"formula": "In7Te10", "space_group": "R32", "share_of_atoms": 0.405, "formation_energy_eV_per_atom": -0.424, "structure_is_from": "the Materials Project"}, {"formula": "Bi2Te3", "space_group": "R-3m", "share_of_atoms": 0.357, "formation_energy_eV_per_atom": -0.268, "structure_is_from": "the Materials Project"}, {"formula": "InTe", "space_group": "R3m", "share_of_atoms": 0.238, "formation_energy_eV_per_atom": -0.439, "structure_is_by_analogy": true}], "energy_above_that_mixture_meV_per_atom": 76}, "notes_on_the_results": {"notes": ["Through its 4 Te, Bi shares corners with 8 In. Through its 4 Te, In shares edges with 2 In, and corners with 4 Bi.", "The crystal lies 78 meV per atom above another structure of this formula, one built by analogy with a form of BiGa₂Se₄, in space group P4/nnc. That structure has a formation energy of −0.374 eV per atom and 36.2 Å³ per atom, and is listed with 28 atoms in its primitive cell. On its own mesh of k-points, that structure's gap is 1.4 eV in r²SCAN+rVV10.", "A non-collinear magnetic order, of which none was calculated, is likely to be lower."]}, "run_times": {"relaxation_and_ground_state": ["The learned potential PET-MAD, first guess at the structure, which DFT may not use (7 atoms): 10 s on 4 vCPUs (AMD EPYC).", "Our DFT code, r²SCAN+rVV10 single point, 7 runs: from 3 s (7 atoms, 45 k-points, light settings) to 32 s (14 atoms, 32 k-points, spin-polarised, light settings) on 4 vCPUs, summing to 84 s.", "Our DFT code, r²SCAN+rVV10 relaxation, 2 runs (7 atoms, spin-polarised): 15 s (4×4×4 k-mesh, 7 steps) and 48 s (6×6×6 k-mesh, 3 steps) on 4 vCPUs.", "Our DFT code, r²SCAN+rVV10 relaxation, 2 runs (spin-polarised): 12 s (7 atoms, 192 k-points, 4 steps) and 34 s (14 atoms, 108 k-points, 2 steps) on 16 vCPUs (AMD EPYC).", "Our DFT code, r²SCAN+rVV10 single point with band energies, 2 runs (14 atoms, 108 k-points, spin-polarised): 17 s (bands at 15 k-points) and 94 s (bands at 154 k-points) on 16 vCPUs.", "Our DFT code, r²SCAN+rVV10 single point with band energies (14 atoms, 108 k-points, bands at 60 k-points, spin-polarised): 4 s on one H100 GPU.", "Our DFT code, r²SCAN+rVV10 single point with band energies (14 atoms, 32 k-points, bands at 13 k-points, spin-polarised): 41 s on 4 vCPUs (Intel Xeon 6975P-C).", "Our DFT code, r²SCAN+rVV10+SOC single point with band energies, 2 runs (14 atoms, 32 k-points): 18 s (bands at 13 k-points) and 2.5 min (with a search for the band edges over many further k-points) on one H100 GPU.", "Together these used 55 vCPU-minutes and 2.9 min of an H100."]}}